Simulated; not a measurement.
{"formula": "CsF3", "space_group": "R-3m", "property": "orbital make-up of the electronic states", "method": {"name": "r²SCAN, with Löwdin's projections of the states", "program": "our DFT code", "known_error": "In our tests on 61 crystals, our DFT code and VASP agreed within 0.05 eV on a centre and 1 point on a share nine times in ten, but another choice of orbitals often changes a share by 10 to 60% of itself, and typically moves a centre by 0.1 eV, or by 0.3 for an early metal's d and 0.7 for a metal's p."}, "notes": ["Our DFT code projects the states on free atoms' orbitals, made orthogonal by Löwdin's method, and our own script averages over energy, so counts and shares are approximate.", "A shell's centre is the mean energy of the middle 80% of its filled states, over all its element's atoms, and its marks are the means around their 10% and 90% points. Its count includes its share of the bonds, so a formally empty shell has one too.", "What a shell has below the lowest energy that is counted, as in the 2s bands of N, O and F, is left out, so its count can be short.", "Energies are from the valence-band top, and states are counted down to −12 eV, or −17 for Cs 5p. A shell may have gaps between its marks, so its centre is a mean and needn't be a level. Weight in a distant band can pull a mark far out, and the centre too.", "The shares of the highest filled and the lowest empty state are means over any states that are degenerate with them. Those within 0.3 eV can differ, since a flatter band nearby can outweigh that state.", "The rest of the states lies in shells that aren't named, such as most elements' outer s, or in no orbital, as between the atoms. Most metals' empty p shells aren't projected on, so their neighbours' counts and shares take in part of that weight.", "The empty d shell of Cs isn't projected on, so the other atoms' shares take in part of that weight.", "These states are calculated without spin–orbit coupling, which would split Cs 5p.", "The remaining notes are on the crystal's structure and ground state.", "DFT overbinds the F₃⁻ ion. In our test of the free ion, F⁻ and F₂ bind by 1.03 eV in CCSD(T), but by 1.76 in r²SCAN and 1.24 in HSE06. So a crystal that holds it can seem more stable than it is, by about that difference for each ion. In our tests on three salts of Br₃⁻ and I₃⁻, which are measured from the solid halogens, r²SCAN and HSE06 differed by under 0.1 eV, against 0.6 to 0.7 for those of F₃⁻.", "The gap of a halide in r²SCAN is typically 25 to 35% too narrow, by our tests."], "values": {"filled_shells": {"Cs 5p": {"electrons_per_atom": 5.9, "centre_eV": -4.01, "lower_mark_eV": -4.6, "upper_mark_eV": -2.7}, "F 2p": {"electrons_per_atom": 5.3, "centre_eV": -1.42, "lower_mark_eV": -4.6, "upper_mark_eV": -0.1}}, "shares_within_0.3_eV_of_the_valence_band_top_percent": {"F 2p": 98, "the rest": 2}, "shares_within_0.3_eV_of_the_conduction_band_bottom_percent": {"F 2p": 97, "the rest": 3}, "shares_of_the_highest_filled_state_percent": {"F 2p": 96, "the rest": 4}, "shares_of_the_lowest_empty_state_percent": {"F 2p": 96, "the rest": 4}}, "structure": {"cell": {"a": 5.35, "c": 9.327}, "sites": [["Cs", "3a", 0, 0, 0], ["F", "3b", 0, 0, 0.5], ["F", "6c", 0, 0, 0.3158]], "relaxed_in": "r²SCAN", "starting_structure": "a calculated one from the Alexandria database"}, "ground_state": {"method": "r²SCAN", "program": "our DFT code", "energy_above_hull_meV_per_atom": 0, "magnetic_order": "none"}, "notes_on_the_results": {"notes": ["The highest energy at which Cs 5p holds most of the states is −3.53 eV, and the next band begins 0.50 eV above that."]}, "run_times": {"this_property": ["Our DFT code, r²SCAN single point with density of states (4 atoms, 6×6×6 k-mesh, 14×14×14 k-mesh for the density of states): 15 s on 4 vCPUs (Intel Xeon)."]}}